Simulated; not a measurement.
{"title": "BH₃(g) + H* → BH₂* + H₂(g), at a surface Ge atom on H-covered Ge(111)", "sort": "exchange with a surface group", "process": "epitaxy on Ge from the vapour, or its doping, pretreatment or contamination", "equation": "BH₃(g) + H* → BH₂* + H₂(g)", "surface": "H-covered Ge(111): unreconstructed. Each dangling bond bears H. The site is a surface Ge atom. In the equation, * marks a group on the surface.", "molecules": ["borane"], "series": [{"series": "exchange with a surface group, as the crystal changes (reaction: BH₃(g) + H* → BH₂* + H₂(g); face: (111); cover of the other sites: H)", "what_changes": "the crystal", "here": "Ge, at a surface Ge atom"}, {"series": "exchange with a surface group, as the face changes (reaction: BH₃(g) + H* → BH₂* + H₂(g); crystal: Ge; cover of the other sites: H; at a surface Ge atom)", "what_changes": "the face", "here": "(111)"}, {"series": "exchange with a surface group, as the reaction changes (crystal: Ge; face: (111); cover of the other sites: H; at a surface Ge atom)", "what_changes": "the reaction", "here": "BH₃(g) + H* → BH₂* + H₂(g)"}], "method": {"slab": "The slab has 8 atomic layers, and was built at the bulk's r²SCAN+rVV10 lattice constants. Its lowest two layers are held, as is the underside's ending of H. The top's reconstruction and cover were chosen, and weren't tested against others. For this record DFT relaxed all but the 27 held atoms of the slab's 90 (Ge₇₂H₁₈), in a periodic cell of 12.00 by 12.00 Å at 120° (1.25 nm²) that is 27.5 Å high.", "dft": "Plane-wave PAW DFT in our DFT code, with a cutoff of 510 eV (around which the plane waves fade out), a 2×2 mesh of k-points shifted from Γ by 0.5 and 0.5 of a step, Gaussian smearing of 0.02 eV and a dipole correction. Each gas is one molecule in a box, at the same cutoff. Structures were converged on r²SCAN+rVV10's own forces, to 0.03 eV/Å unless a doubt says otherwise, by our optimiser, in which a learned potential only chooses the next point. Each energy is then a single point with a search for lower electronic states, magnetic ones included. The values in HSE06-D3(BJ), rev-vdW-DF2 and RPBE are such single points on r²SCAN+rVV10's structures, and not those methods' own minima or saddles. RPBE has no dispersion term, so can put a state that dispersion binds, as it does a large adsorbed molecule, far too high.", "search": "Paths were searched with the potential PET-MAD (PET-MAD-S 1.6, learned from r²SCAN without spin), with D3(BJ) added. From 1 choice of reacting atoms it relaxed 240 poses with the bonds half made, tried to climb from 16 of them to saddles, and drove the bonds from 78 other starts, and found 0 paths. A path, or another reaction altogether, may exist.", "zero_point_terms": "They are harmonic, from the vibrations of 9 atoms at and around the reacting bonds, with all the others held. Each is for r²SCAN+rVV10's own states, and needn't suit a method whose value is between others."}, "known_errors": ["This sort of step hasn't been checked against measurements. Where 17 of our saddles' energies from the gas were set against experiments, mostly for small molecules on silicon and metals, r²SCAN+rVV10 was off by 0.38 eV on average (70% of their mean size), and too low in 16. On the same structures the error was 0.30 eV (55%) in rev-vdW-DF2, 0.28 eV (51%) in RPBE.", "In 94 random steps of this kind, a second search with two to four times the tries found a path more than 0.1 eV lower, or one with no barrier, in 6, where barriers averaged 1.0 eV. Six slower ones hadn't ended, and neither search can find a mechanism that wasn't among its routes.", "On our structures, mostly of non-metals, VASP's single points repeated 133 of r²SCAN+rVV10's barriers to 0.008 eV on average (1% of their mean size), and 159 reaction energies to 0.012 eV (1%). A finer k-mesh moved such values by under 0.01 eV on average (under 1%), and by 0.17 eV at most.", "Energies are electronic ones, extrapolated to no smearing, with no zero-point, thermal or entropy terms and no spin–orbit coupling. They hold for this slab and coverage, and the slab's size wasn't varied for this case."], "reacting_bonds": {"where_the_product's_search_began": "the two bonds swap partners", "bonds_to_form": ["B91–Ge5", "H92–H89"], "bonds_to_break": ["B91–H92", "Ge5–H89"]}, "outcome": "No path for this step was found, so the barrier is unknown. One search ended thus: “The search with the potential found no path.” The product is the lowest that a separate search with the potential found, relaxed by DFT.", "values": [{"quantity": "barrier", "definition": "No path was found.", "eV": null}, {"quantity": "reaction energy", "definition": "The energy of the products apart less that of the reactants apart. It's negative where the step releases energy.", "eV": {"r²SCAN+rVV10": -0.06, "HSE06-D3(BJ)": -0.05, "rev-vdW-DF2": -0.11, "RPBE": 0.07}, "agreement": "The slab's 3 methods with dispersion agree on the sign, and span 0.06 eV. RPBE, without dispersion, has the opposite sign to r²SCAN+rVV10.", "zero_point_term_to_add_eV": {"r²SCAN+rVV10": -0.09}}], "states": {"about": "All of these are r²SCAN+rVV10's, unless a key names another method. An atom's number is its place in the cell, and a bonded neighbour is any atom within about 1.3 times the sum of the covalent radii, which at a saddle can be a mere contact. Stiff vibrations are the harmonic ones above 1300 cm⁻¹, of the atoms around the reacting bonds alone. Bader's charges are left out where their basins were doubtful, and on a slab with covalent bonds between like atoms, where their signs can mislead. Löwdin's are on another scale, and are too positive by the electrons that their orbitals miss, as their mean shows. A slab's gap and edges are those of the whole thin slab at its k-points, surface states and underside included, so they aren't the material's own. Those points omit Γ, so they can overstate even the slab's gap, and serve only to compare states. Where a molecule has no bound empty level, its LUMO is a state of its box. The dipole is the whole cell's, and is positive where its positive end is on top.", "in_order": [{"state": "the surface before the step", "is": "a minimum", "lengths_Å": {"Ge5–H89": 1.54}, "stiff_vibrations_per_cm": [2036], "bonded_neighbours_Å": {"Ge5": "H89 1.54, Ge18 2.44, Ge14 2.44, Ge17 2.44", "H89": "Ge5 1.54"}, "loewdin_charges_e": {"Ge5": 0.1, "H89": -0.02, "mean of all atoms": 0.03}, "gap_eV": {"r²SCAN+rVV10": 1.32, "HSE06-D3(BJ)": 1.65}, "band_edges_from_the_vacuum_eV": {"r²SCAN+rVV10": {"highest_filled": -4.62, "lowest_empty": -3.3}, "HSE06-D3(BJ)": {"highest_filled": -4.78, "lowest_empty": -3.13}}, "dipole_e_Å": 0.01}, {"state": "the arriving gas", "is": "a molecule of BH₃", "lengths_Å": {"B91–H92": 1.19}, "stiff_vibrations_per_cm": [2560, 2691, 2692], "bonded_neighbours_Å": {"B91": "H93 1.19, H94 1.19, H92 1.19", "H92": "B91 1.19"}, "loewdin_charges_e": {"B91": 0.02, "H92": 0.06, "mean of all atoms": 0.05}, "homo_lumo_gap_eV": {"r²SCAN+rVV10": 6.27, "HSE06-D3(BJ)": 7.17}}, {"state": "the surface after the step", "is": "a minimum", "lengths_Å": {"B91–Ge5": 2.02}, "stiff_vibrations_per_cm": [2578, 2673], "bonded_neighbours_Å": {"Ge5": "B91 2.02, Ge14 2.44, Ge18 2.44, Ge17 2.48", "B91": "H94 1.19, H93 1.19, Ge5 2.02"}, "loewdin_charges_e": {"Ge5": 0.12, "B91": -0.13, "mean of all atoms": 0.03}, "gap_eV": {"r²SCAN+rVV10": 1.15, "HSE06-D3(BJ)": 1.54}, "band_edges_from_the_vacuum_eV": {"r²SCAN+rVV10": {"highest_filled": -4.63, "lowest_empty": -3.48}, "HSE06-D3(BJ)": {"highest_filled": -4.78, "lowest_empty": -3.24}}, "dipole_e_Å": 0.0}, {"state": "the leaving gas", "is": "a molecule of H₂", "lengths_Å": {"H92–H89": 0.74}, "stiff_vibrations_per_cm": [4431], "bonded_neighbours_Å": {"H89": "H92 0.74", "H92": "H89 0.74"}, "loewdin_charges_e": {"H89": 0.04, "H92": 0.04, "mean of all atoms": 0.04}, "homo_lumo_gap_eV": {"r²SCAN+rVV10": 10.91, "HSE06-D3(BJ)": 11.49}}]}, "structures": {"about": "Positions in Å of the reacting groups and the atoms that hold them, with the vacuum along +z. The slab is periodic in its plane, so two bonded atoms may be printed a cell apart. The minima and saddles are r²SCAN+rVV10's.", "the surface before the step": "Ge5 2.01 5.77 18.10; Ge14 2.01 3.46 17.32; Ge17 0.01 6.92 17.31; Ge18 4.01 6.92 17.31; H89 2.01 5.77 19.64", "the surface after the step": "Ge5 2.04 5.75 18.15; Ge14 2.00 3.46 17.31; Ge17 0.02 6.92 17.32; Ge18 4.00 6.93 17.31; B91 1.64 5.99 20.12; H93 0.97 5.19 20.70; H94 1.98 6.99 20.67"}, "run_times": ["relaxations with the learned potential PET-MAD and D3(BJ) (90 atoms): 14 s on 8 vCPUs (Intel Xeon).", "search for the step's paths with the learned potential PET-MAD and D3(BJ), 2 runs (94 atoms): 1,827 to 5,203 s each on 16 vCPUs (AMD EPYC).", "search for the lowest product with the learned potential PET-MAD and D3(BJ) (94 atoms): 187 s on 16 vCPUs (AMD EPYC).", "r²SCAN+rVV10 relaxation in our DFT code, with the learned potential PET-MAD choosing the steps, 2 runs (90 to 92 atoms): 117 to 143 s each on 16 vCPUs (AMD EPYC, Intel Xeon).", "r²SCAN+rVV10 single point in our DFT code, with a search for lower electronic states, 2 runs (90 to 92 atoms): 394 to 416 s each on 16 vCPUs (AMD EPYC 9755, Intel Xeon).", "r²SCAN+rVV10 relaxation of a molecule in our DFT code, with the learned potential PET-MAD choosing the steps, 2 runs (2 to 4 atoms): 12 to 18 s each on 8 vCPUs (AMD EPYC, AMD EPYC 9755).", "r²SCAN+rVV10 single point of a molecule in our DFT code, with a search for lower electronic states, 2 runs (2 to 4 atoms): 20 to 29 s each on 8 vCPUs (AMD EPYC, AMD EPYC 9755).", "rev-vdW-DF2 single point of a molecule in our DFT code, with a search for lower electronic states, 2 runs (2 to 4 atoms): 9 to 20 s each on 8 vCPUs (AMD EPYC, AMD EPYC 9755).", "RPBE single point of a molecule in our DFT code, with a search for lower electronic states, 2 runs (2 to 4 atoms): 6 to 8 s each on 8 vCPUs (AMD EPYC, AMD EPYC 9755).", "HSE06-D3(BJ) single point of a molecule in our DFT code, with a search for lower electronic states, 2 runs (2 to 4 atoms): 12 s each on 8 vCPUs (AMD EPYC, AMD EPYC 9755).", "rev-vdW-DF2 single point in our DFT code, with a search for lower electronic states, 2 runs (90 to 92 atoms): 219 to 300 s each on 16 vCPUs (AMD EPYC 9755, Intel Xeon).", "RPBE single point in our DFT code, with a search for lower electronic states, 2 runs (90 to 92 atoms): 116 to 319 s each on 16 vCPUs (AMD EPYC 9755, Intel Xeon).", "HSE06-D3(BJ) single point in our DFT code, with a search for lower electronic states, 2 runs (90 to 92 atoms): 1,043 to 2,383 s each on 16 vCPUs (AMD EPYC, Intel Xeon).", "r²SCAN+rVV10 force constants by finite differences in our DFT code, 2 runs (90 to 92 atoms): 433 to 1,336 s each on 16 vCPUs (AMD EPYC, Intel Xeon).", "r²SCAN+rVV10 force constants by finite differences in our DFT code, 2 runs (2 to 4 atoms): 39 to 59 s each on 8 vCPUs (AMD EPYC, AMD EPYC 9755)."]}